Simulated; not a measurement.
{"formula": "C12H14N4S2", "space_group": "P-1", "property": "band gap", "method": {"name": "HSE06, without phonons or spin–orbit coupling, but for the values that name the coupling", "program": "dft", "known_error": ""}, "notes": ["HSE06's band edges were sought on its k-mesh, at points where the ground state's bands lie at or near their edges, and where its own levels pointed to a narrower gap. So a place that symmetry doesn't fix is usually taken from those bands, and is only rough.", "Coordinates of k are in the reciprocal axes of the conventional cell."], "values": {"band_gap_eV": 3.82, "gap_type": "indirect", "valence_top_at": "near k = (0.53, 0.33, 0.26)", "conduction_bottom_at": "zone-boundary point k = (0, 0, 0.5)", "least_direct_gap_eV": 3.9, "least_direct_gap_at": "zone-boundary point k = (0, 0.5, 0)", "band_gap_with_spin_orbit_eV": 3.82}, "structure": {"cell": {"a": 5.301, "b": 7.508, "c": 8.177, "alpha": 85.84, "beta": 85.04, "gamma": 78.4}, "sites": [["C", "2i", 0.011, 0.2853, 0.1635], ["C", "2i", 0.014, 0.7763, 0.1501], ["C", "2i", 0.202, 0.1499, 0.934], ["C", "2i", 0.2191, 0.6705, 0.062], ["C", "2i", 0.3299, 0.2396, 0.4231], ["C", "2i", 0.3662, 0.0371, 0.4703], ["H", "2i", 0.0248, 0.7991, 0.2781], ["H", "2i", 0.2189, 0.0103, 0.566], ["H", "2i", 0.3692, 0.0618, 0.8759], ["H", "2i", 0.3377, 0.965, 0.3638], ["H", "2i", 0.3586, 0.3159, 0.5267], ["H", "2i", 0.3964, 0.607, 0.1181], ["H", "2i", 0.4647, 0.2682, 0.3204], ["N", "2i", 0.2092, 0.639, 0.9049], ["N", "2i", 0.2174, 0.18, 0.0919], ["S", "2i", 0.0077, 0.3423, 0.368]], "relaxed_in": "r²SCAN+rVV10", "starting_structure": "a measured one from the Crystallography Open Database"}, "ground_state": {"method": "r²SCAN+rVV10", "program": "dft", "energy_above_hull_meV_per_atom": 216, "band_gap_eV": 2.96, "magnetic_order": "none"}, "notes_on_the_results": {"notes": ["Spin–orbit coupling doesn't change the gap in r²SCAN on this structure, and so is taken not to change HSE06's.", "The remaining notes are on the crystal's structure and ground state.", "Its volume ends 7% smaller than in the measured structure from which it began. The calculation leaves out thermal and zero-point expansion."]}, "run_times": {"this_property": ["HSE06 single point with band energies (32 atoms, 40 k-points, bands at 5 k-points): 27 s on 16 vCPUs (AMD EPYC).", "r²SCAN single point, 2 runs (32 atoms): 4 s (36 k-points) and 9 s (126 k-points) on 16 vCPUs (AMD EPYC).", "r²SCAN single point with band energies, 3 runs (32 atoms, 36 k-points): from 6 s (bands at 15 k-points) to 11 s (bands at 138 k-points) on 16 vCPUs (AMD EPYC), summing to 26 s.", "r²SCAN+SOC single point with band energies (32 atoms, 36 k-points, with a search for the band edges over many further k-points): 14 s on 16 vCPUs (AMD EPYC).", "Together these used 21 vCPU-minutes.", "Of these, the runs added for a study of the band edges with spin–orbit coupling (methods run: r²SCAN, r²SCAN+SOC) used 14 vCPU-minutes.", "A calculation may also rest on runs that weren't added for it."]}}